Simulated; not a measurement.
{"formula": "PrIr2Ge2", "space_group": "P4/nmm", "property": "shifts of the vibrations at Γ with pressure", "method": {"name": "harmonic modes at Γ, from force constants by perturbation theory in r²SCAN, in cells with 2% less and more volume, with the shape and atoms relaxed", "program": "Our DFT code, with our own scripts for the modes and their slopes", "known_error": "In our only test on a metal, Sb, the slope was nearly twice the measured one, while in 14 insulators without moments, half of 62 measured slopes, all under 10 cm⁻¹ per GPa, were met within 0.4."}, "notes": ["A Grüneisen parameter is −d ln ν/d ln V, and a slope is that times the frequency over the bulk modulus, both at zero pressure and 0 K.", "In our tests, two codes' Grüneisen parameters differed by up to 0.15 for lines above 170 cm⁻¹, and mostly by up to 0.4 for those from 90 to 150, and none under 90 was compared. For a line near 90 cm⁻¹ that pressure softens fast, they were −5.9 and −4.4.", "In our tests on 20 non-magnetic metals in r²SCAN, 1.5 times the k-points along each axis changed the highest line's Grüneisen parameter by 3% or less in 18, and by 10 and 14% in the other two.", "The k-points can move a metal's low modes far: in our tests a denser mesh raised one by half in one metal, and made a large imaginary one real in another.", "Our tests of these vibrations against measurement had no crystal with a partly filled 4f shell in the core.", "The values leave out spin–orbit coupling.", "The remaining notes are on the crystal's structure and ground state.", "Pr is calculated as trivalent, with its 4f electrons held in the core, so their moment and levels are left out. Its PAW file is pslibrary's, regenerated with an added f projector that was set by agreement with VASP.", "The ground state's values with spin–orbit coupling are our DFT code's without it, plus the changes that VASP finds in r²SCAN, since our DFT code can't add it with our PAW files that hold 4f electrons in the core."], "caution": "Some of these results are doubtful; see the notes after them.", "structure": {"origin_choice": 2, "cell": {"a": 4.277, "c": 10.078}, "sites": [["Pr", "2c", 0.25, 0.25, 0.2552], ["Ir", "2a", 0.75, 0.25, 0], ["Ir", "2c", 0.25, 0.25, 0.6258], ["Ge", "2b", 0.75, 0.25, 0.5], ["Ge", "2c", 0.25, 0.25, 0.8693]], "relaxed_in": "r²SCAN", "starting_structure": "a calculated one from the Materials Project"}, "values": {"highest_mode_slope_cm-1_per_GPa": 3.4, "highest_mode_gruneisen_parameter": 2.04, "least_gruneisen_parameter_of_modes_from_50_cm-1": 0.2, "modes": [{"frequency_cm-1": 61, "symmetry": "Eu", "allowed_in": "infrared", "gruneisen_parameter": 1.4, "slope_cm-1_per_GPa": 0.5, "kinetic_energy_and_motion": "Ir 80%, Ge 20%"}, {"frequency_cm-1": 81, "symmetry": "Eg", "allowed_in": "Raman", "gruneisen_parameter": 0.2, "slope_cm-1_per_GPa": 0.1, "kinetic_energy_and_motion": "Ir 76%, Ge 19%"}, {"frequency_cm-1": 90, "symmetry": "Eg", "allowed_in": "Raman", "gruneisen_parameter": 2.4, "slope_cm-1_per_GPa": 1.3, "kinetic_energy_and_motion": "Pr 79%"}, {"frequency_cm-1": 104, "symmetry": "Eu", "allowed_in": "infrared", "gruneisen_parameter": 2.7, "slope_cm-1_per_GPa": 1.7, "kinetic_energy_and_motion": "Pr 76%, Ir 21%"}, {"frequency_cm-1": 114, "symmetry": "A1g", "allowed_in": "Raman", "gruneisen_parameter": 2.3, "slope_cm-1_per_GPa": 1.6, "kinetic_energy_and_motion": "Pr 99%"}, {"frequency_cm-1": 115, "symmetry": "A2u", "allowed_in": "infrared", "gruneisen_parameter": 2.4, "slope_cm-1_per_GPa": 1.7, "kinetic_energy_and_motion": "Pr 74%, Ir 22%"}, {"frequency_cm-1": 115, "symmetry": "Eg", "allowed_in": "Raman", "gruneisen_parameter": 1.6, "slope_cm-1_per_GPa": 1.1, "kinetic_energy_and_motion": "Ir 69%, Ge 19%"}, {"frequency_cm-1": 119, "symmetry": "B1g", "allowed_in": "Raman", "gruneisen_parameter": 2.1, "slope_cm-1_per_GPa": 1.5, "kinetic_energy_and_motion": "Ir 100%"}, {"frequency_cm-1": 126, "symmetry": "A2u", "allowed_in": "infrared", "gruneisen_parameter": 2.0, "slope_cm-1_per_GPa": 1.5, "kinetic_energy_and_motion": "Ir 85%"}, {"frequency_cm-1": 140, "symmetry": "A1g", "allowed_in": "Raman", "gruneisen_parameter": 1.6, "slope_cm-1_per_GPa": 1.4, "kinetic_energy_and_motion": "Ir 92%"}, {"frequency_cm-1": 178, "symmetry": "B1g", "allowed_in": "Raman", "gruneisen_parameter": 1.72, "slope_cm-1_per_GPa": 1.8, "kinetic_energy_and_motion": "Ge 100%"}, {"frequency_cm-1": 193, "symmetry": "A2u", "allowed_in": "infrared", "gruneisen_parameter": 1.82, "slope_cm-1_per_GPa": 2.1, "kinetic_energy_and_motion": "Ge 82%; stretches Ir–Ge"}, {"frequency_cm-1": 203, "symmetry": "Eu", "allowed_in": "infrared", "gruneisen_parameter": 2.12, "slope_cm-1_per_GPa": 2.6, "kinetic_energy_and_motion": "Ge 75%, Ir 25%; stretches Ir–Ge"}, {"frequency_cm-1": 211, "symmetry": "Eu", "allowed_in": "infrared", "gruneisen_parameter": 1.92, "slope_cm-1_per_GPa": 2.4, "kinetic_energy_and_motion": "Ge 81%, Ir 16%; stretches Ir–Ge"}, {"frequency_cm-1": 221, "symmetry": "Eg", "allowed_in": "Raman", "gruneisen_parameter": 2.04, "slope_cm-1_per_GPa": 2.7, "kinetic_energy_and_motion": "Ge 71%, Ir 27%; stretches Ir–Ge"}, {"frequency_cm-1": 241, "symmetry": "Eg", "allowed_in": "Raman", "gruneisen_parameter": 1.99, "slope_cm-1_per_GPa": 2.9, "kinetic_energy_and_motion": "Ge 80%, Ir 19%; stretches Ir–Ge"}, {"frequency_cm-1": 244, "symmetry": "A2u", "allowed_in": "infrared", "gruneisen_parameter": 2.48, "slope_cm-1_per_GPa": 3.6, "kinetic_energy_and_motion": "Ge 79%, Ir 21%; stretches Ir–Ge"}, {"frequency_cm-1": 273, "symmetry": "A1g", "allowed_in": "Raman", "gruneisen_parameter": 2.04, "slope_cm-1_per_GPa": 3.4, "kinetic_energy_and_motion": "Ge 91%; stretches Ir–Ge"}], "bulk_modulus_GPa": 167, "percent_change_of_axes_for_1_percent_of_volume": {"a": 0.35, "c": 0.31}}, "ground_state": {"method": "r²SCAN", "program": "our DFT code", "energy_above_hull_meV_per_atom": 0, "magnetic_order_without_4f_moments": "none"}, "notes_on_the_results": {"notes": ["If it's really a metal, free electrons largely hide the infrared lines.", "A separate calculation of its harmonic spectrum, by frozen waves, found no imaginary mode at its own wavevectors."]}, "run_times": {"this_property": ["Our DFT code, r²SCAN relaxation in a fixed cell, 5 runs (10 atoms, 486 k-points): from 9 s to 14 s (both of those: 3 steps) on 16 vCPUs, summing to 59 s.", "Our DFT code, r²SCAN DFPT Γ-point phonons with their ground state, 3 runs (10 atoms, 486 k-points): 4.2 to 7.8 min each on 16 vCPUs, summing to 19 min.", "Together these used 5.4 vCPU-hours."]}}